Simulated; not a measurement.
{"formula": "CrPS", "space_group": "P2_13", "property": "band gap and magnetic moments under pressure", "method": {"name": "r²SCAN, from cells of slightly less and more volume with the shape and atoms relaxed, at 0 K", "program": "dft", "known_error": "In our tests of r²SCAN on nine mostly stiff crystals without moments, the gap's dE/d ln V was on average 1.0 eV from the measured one and its dE/dP 7 meV per GPa, though a soft crystal's error per GPa can be many times that, and those tests say nothing of a magnet's slopes."}, "notes": ["The remaining notes are on the crystal's structure and ground state.", "r²SCAN can choose the wrong magnetic order, or give one to a crystal that really has none."], "caution": "Some of these results are doubtful; see the notes after them.", "values": {"gap_slope_with_pressure_meV_per_GPa": null, "gap_slope_with_log_volume_eV": null, "least_direct_gap_slope_with_log_volume_eV": null, "log_moment_slope_with_log_volume": 0.45, "hydrostatic_bulk_modulus_GPa": 107}, "structure": {"cell": {"a": 5.815}, "sites": [["Cr", "4a", 0.0014, 0.0014, 0.0014], ["P", "4a", 0.6078, 0.6078, 0.6078], ["S", "4a", 0.3942, 0.3942, 0.3942]], "relaxed_in": "r²SCAN", "starting_structure": "a calculated one from the Alexandria database"}, "ground_state": {"method": "r²SCAN", "program": "dft", "energy_above_hull_meV_per_atom": 76, "band_gap_eV": 1.58, "magnetic_order": "ferromagnetic"}, "notes_on_the_results": {"notes": ["With 2% less and more volume (steps of 0.02 in ln V), and the shape and atoms relaxed, in the same magnetic order, the pressure changes by +2.24 and −2.04 GPa, which is a bulk modulus of 107 GPa.", "The r²SCAN gap changes by −66 meV when squeezed and by +18 meV when stretched. Those make no single slope. The squeezed side alone gives a dE/d ln V of 3.30 eV and the stretched side 0.92, and neither counts as a result.", "The least direct gap changes by −9 meV when squeezed and by −59 meV when stretched. Those make no single slope. The squeezed side alone gives a dE/d ln V of 0.45 eV and the stretched side −2.96, and neither counts as a result.", "The integral of the spin density's size, which is 1.17 μB per atom, changes by −0.88% when squeezed and by +0.92% when stretched, so d ln m/d ln V is 0.45. The net moment doesn't change.", "The remaining notes are on the crystal's structure and ground state.", "Without a U, the gap in r²SCAN of a compound with moments on an open d shell can be several times too narrow."]}, "run_times": {"this_property": ["r²SCAN relaxation in a fixed cell, 3 runs (12 atoms, 250 k-points, spin-polarised): from 14 s (3 steps) to 30 s (4 steps) on 16 vCPUs (Intel Xeon), summing to 73 s.", "r²SCAN single point with band energies, 3 runs (12 atoms, 250 k-points, bands at 33 k-points, spin-polarised): 11 to 17 s each on 16 vCPUs (Intel Xeon), summing to 42 s.", "Together these used 31 vCPU-minutes."]}}